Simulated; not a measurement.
{"formula": "La3Zn3SbSi2O14", "space_group": "P321", "property": "electric field gradients and quadrupole couplings", "method": {"name": "r²SCAN", "program": "dft", "known_error": "In our tests on 74 crystals, 83 quadrupole couplings of various elements lay typically 10% from the measured ones, and within 25% four times in five, though small ones can be far off."}, "notes": ["The gradients are for atoms at rest. Vzz is the tensor's principal value of largest size. A coupling is the size of eQVzz/h, for the isotope's tabulated quadrupole moment Q (Stone, IAEA, INDC(NDS)-0833, 2021). A site's number counts its element's sites in the structure's order.", "Spin–orbit coupling is left out, which can move the gradients at and beside Sb. In our tests it moved some heavy elements' by next to nothing, and Bi's in Bi₂Se₃ by over half.", "The remaining notes are on the crystal's structure and ground state.", "The gap in r²SCAN is typically 20 to 30% too narrow, by our tests."], "caution": "Some of these results are doubtful; see the notes after them.", "structure": {"cell": {"a": 8.27, "c": 5.162}, "sites": [["La", "3e", 0.4244, 0, 0], ["Zn", "3f", 0.7575, 0, 0.5], ["Sb", "1a", 0, 0, 0], ["Si", "2d", "1/3", "2/3", 0.5578], ["O", "2d", "1/3", "2/3", 0.243], ["O", "6g", 0.0876, 0.2271, 0.2176], ["O", "6g", 0.1618, 0.682, 0.691]], "relaxed_in": "r²SCAN", "starting_structure": "a calculated one from the Open Quantum Materials Database"}, "values": {"sites": {"La": {"Vzz_1e21_V_per_m2": -12.4, "asymmetry": 0.66, "isotope": "139La", "quadrupole_coupling_size_MHz": 61.9, "highest_NQR_line_MHz": 12.6}, "Zn": {"Vzz_1e21_V_per_m2": -7.1, "asymmetry": 0.15, "isotope": "67Zn", "quadrupole_coupling_size_MHz": 21.0, "highest_NQR_line_MHz": 6.26}, "Sb": {"Vzz_1e21_V_per_m2": -0.29, "asymmetry": 0.0, "Vzz_axis": "along c", "isotope": "121Sb", "quadrupole_coupling_size_MHz": 3.83, "highest_NQR_line_MHz": 1.15}, "Si": {"Vzz_1e21_V_per_m2": -1.75, "asymmetry": 0.0}, "O1": {"Vzz_1e21_V_per_m2": 3.99, "asymmetry": 0.0, "isotope": "17O", "quadrupole_coupling_size_MHz": 2.47, "highest_NQR_line_MHz": 0.74}, "O2": {"Vzz_1e21_V_per_m2": 6.4, "asymmetry": 0.81, "isotope": "17O", "quadrupole_coupling_size_MHz": 3.96, "highest_NQR_line_MHz": 1.08}, "O3": {"Vzz_1e21_V_per_m2": 3.18, "asymmetry": 0.66, "isotope": "17O", "quadrupole_coupling_size_MHz": 1.97, "highest_NQR_line_MHz": 0.55}}}, "ground_state": {"method": "r²SCAN", "program": "dft", "energy_above_hull_meV_per_atom": 2, "magnetic_order": "none"}, "notes_on_the_results": {"notes": ["By Löwdin's projections, Sb's p orbital along the axis of Vzz holds 0.62 electrons, and the two across it 0.59 each on average. These counts move charge from anions to cations, so they compare only between sites with like neighbours, and to about 0.03 electron. In our tests an imbalance of under 0.2 electron followed the gradient poorly.", "Where the asymmetry is near 1, Vzz's sign and axis say little."]}, "run_times": {"this_property": ["r²SCAN single point with electric field gradients (23 atoms, 175 k-points): 36 s on 4 vCPUs (AMD EPYC).", "r²SCAN single point (23 atoms, 175 k-points): 56 s on 4 vCPUs (AMD EPYC).", "Together these used 6.1 vCPU-minutes."]}}